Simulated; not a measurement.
{"series": "A metal's adatom takes a ligand from the terrace and desorbs (the metal and its face: Ru on Ru(10-10); the atoms of that element that it already has: 1; its other ligands, which are O atoms: 0; the atoms of that element on the cell's terrace: 1)", "what_changes": "the element that it takes", "about": "These values are gathered from the members' own records, and the series may have further members that aren't given here. A pair of members is compared in the methods that have both. The methods disagree on it if two put it in opposite orders, each by more than any stated margin, and it's otherwise too close to tell if one is within that margin. Signs are counted likewise. A percentage is null where the mean size is within the margin. Agreement between methods doesn't show that they're right.", "quantities": [{"quantity": "the barrier to the ligand's uptake, from the lowest earlier minimum, in eV", "methods_and_checks": ["Plane-wave PAW DFT on slabs in the DFT code, with no zero-point terms. A learned potential proposed the structures, r²SCAN+rVV10 converged them, and any other method is a single point on those. This sort of step hasn't been checked against measurements. In a related check of 14 measured bonds of H, O, Cl and I atoms to metals, r²SCAN+rVV10 overbound by a mean 12% (28% in the four with a halogen), where RPBE erred by 5%. The methods' agreement is therefore also counted without them. Each member's path starts from just one arrangement. So a difference of several tenths of an eV, or as much as a barrier itself, may only reflect the side from which the ligand comes, or a missed path."], "members": [{"member": "O", "note": "Its own record lists a doubt. The barrier's saddle is that of the approach across the terrace, with the new bond's atoms still 3.1 Å apart. The barrier counts from before a move of 2.3 Å to the path's start, whose own saddle wasn't located. ", "r²SCAN+rVV10": 0.47, "rev-vdW-DF2": 0.49, "RPBE": 0.42}, {"member": "F", "note": "Its own record lists a doubt. The barrier counts from before a move of 2.6 Å to the path's start, whose own saddle wasn't located. ", "r²SCAN+rVV10": 0.56, "rev-vdW-DF2": 0.64, "RPBE": 0.7}, {"member": "Cl", "note": "Its own record lists a doubt. The barrier's saddle is that of the approach across the terrace, with the new bond's atoms still 3.4 Å apart. Its path ends 0.34 eV above the lowest adsorbed product found.", "r²SCAN+rVV10": 0.45, "rev-vdW-DF2": 0.45, "RPBE": 0.41}, {"member": "Br", "note": "No saddle was found, and the barrier is unknown."}, {"member": "I", "note": "Its own record lists a doubt. Its path ends 0.35 eV above the lowest adsorbed product found.", "r²SCAN+rVV10": 0.22, "rev-vdW-DF2": 0.2, "RPBE": 0.31}], "agreement": {"margin": 0.03, "rev-vdW-DF2 against r²SCAN+rVV10": {"on_each_member's_sign": {"agree": 4, "disagree": 0}, "on_each_pair's_order": {"agree": 5, "disagree": 0, "too_close_to_tell": 1}, "mean_difference": 0.02, "mean_absolute_difference_as_percent_of_the_mean_size": 7.1, "mean_absolute_difference_in_changes_between_members_as_percent_of_their_mean_size": 30.8}, "RPBE against r²SCAN+rVV10": {"on_each_member's_sign": {"agree": 4, "disagree": 0}, "on_each_pair's_order": {"agree": 5, "disagree": 0, "too_close_to_tell": 1}, "mean_difference": 0.035, "mean_absolute_difference_as_percent_of_the_mean_size": 18.8, "mean_absolute_difference_in_changes_between_members_as_percent_of_their_mean_size": 67.3}}}, {"quantity": "the reaction energy of the ligand's uptake, to the lowest adsorbed product found, in eV", "methods_and_checks": ["Plane-wave PAW DFT on slabs in the DFT code, with no zero-point terms. A learned potential proposed the structures, r²SCAN+rVV10 converged them, and any other method is a single point on those. This sort of step hasn't been checked against measurements. In a related check of 14 measured bonds of H, O, Cl and I atoms to metals, r²SCAN+rVV10 overbound by a mean 12% (28% in the four with a halogen), where RPBE erred by 5%. The methods' agreement is therefore also counted without them."], "members": [{"member": "O", "note": "Its own record lists a doubt.", "r²SCAN+rVV10": -0.45, "rev-vdW-DF2": -0.45, "RPBE": -0.5}, {"member": "F", "note": "Its own record lists a doubt.", "r²SCAN+rVV10": 0.34, "rev-vdW-DF2": 0.46, "RPBE": 0.66}, {"member": "Cl", "note": "Its own record lists a doubt.", "r²SCAN+rVV10": -0.05, "rev-vdW-DF2": -0.02, "RPBE": 0.06}, {"member": "Br", "note": "Its own record lists a doubt.", "r²SCAN+rVV10": -0.08, "rev-vdW-DF2": -0.02, "RPBE": 0.03}, {"member": "I", "note": "Its own record lists a doubt.", "r²SCAN+rVV10": -0.16, "rev-vdW-DF2": -0.11, "RPBE": -0.08}], "agreement": {"margin": 0.03, "rev-vdW-DF2 against r²SCAN+rVV10": {"on_each_member's_sign": {"agree": 3, "disagree": 0, "too_close_to_tell": 2}, "on_each_pair's_order": {"agree": 9, "disagree": 0, "too_close_to_tell": 1}, "mean_difference": 0.052, "mean_absolute_difference_as_percent_of_the_mean_size": 24.1, "mean_absolute_difference_in_changes_between_members_as_percent_of_their_mean_size": 16.0}, "RPBE against r²SCAN+rVV10": {"on_each_member's_sign": {"agree": 3, "disagree": 1, "too_close_to_tell": 1}, "on_each_pair's_order": {"agree": 9, "disagree": 0, "too_close_to_tell": 1}, "mean_difference": 0.114, "mean_absolute_difference_as_percent_of_the_mean_size": 62.0, "mean_absolute_difference_in_changes_between_members_as_percent_of_their_mean_size": 45.6}}}, {"quantity": "the desorption energy of the lowest adsorbed product found, in eV", "methods_and_checks": ["Plane-wave PAW DFT on slabs in the DFT code, with no zero-point terms. A learned potential proposed the structures, r²SCAN+rVV10 converged them, and any other method is a single point on those. This sort of step hasn't been checked against measurements. In a related check of 14 measured bonds of H, O, Cl and I atoms to metals, r²SCAN+rVV10 overbound by a mean 12% (28% in the four with a halogen), where RPBE erred by 5%. The methods' agreement is therefore also counted without them."], "members": [{"member": "O", "note": "Its own record lists a doubt.", "r²SCAN+rVV10": 6.94, "rev-vdW-DF2": 6.59, "RPBE": 5.17}, {"member": "F", "note": "Its own record lists a doubt.", "r²SCAN+rVV10": 4.6, "rev-vdW-DF2": 4.96, "RPBE": 3.58}, {"member": "Cl", "note": "Its own record lists a doubt.", "r²SCAN+rVV10": 6.07, "rev-vdW-DF2": 6.38, "RPBE": 4.61}, {"member": "Br", "note": "Its own record lists a doubt.", "r²SCAN+rVV10": 6.47, "rev-vdW-DF2": 6.73, "RPBE": 4.92}, {"member": "I", "note": "Its own record lists a doubt.", "r²SCAN+rVV10": 7.19, "rev-vdW-DF2": 7.43, "RPBE": 5.48}], "agreement": {"margin": 0.03, "rev-vdW-DF2 against r²SCAN+rVV10": {"on_each_member's_sign": {"agree": 5, "disagree": 0}, "on_each_pair's_order": {"agree": 9, "disagree": 1}, "mean_difference": 0.164, "mean_absolute_difference_as_percent_of_the_mean_size": 4.9, "mean_absolute_difference_in_changes_between_members_as_percent_of_their_mean_size": 24.6}, "RPBE against r²SCAN+rVV10": {"on_each_member's_sign": {"agree": 5, "disagree": 0}, "on_each_pair's_order": {"agree": 10, "disagree": 0}, "mean_difference": -1.5, "mean_absolute_difference_as_percent_of_the_mean_size": 24.0, "mean_absolute_difference_in_changes_between_members_as_percent_of_their_mean_size": 28.9}}}, {"quantity": "the reaction energy, to the product in the gas, in eV", "methods_and_checks": ["Plane-wave PAW DFT on slabs in the DFT code, with no zero-point terms. A learned potential proposed the structures, r²SCAN+rVV10 converged them, and any other method is a single point on those. This sort of step hasn't been checked against measurements. In a related check of 14 measured bonds of H, O, Cl and I atoms to metals, r²SCAN+rVV10 overbound by a mean 12% (28% in the four with a halogen), where RPBE erred by 5%. The methods' agreement is therefore also counted without them."], "members": [{"member": "O", "note": "Its own record lists a doubt.", "r²SCAN+rVV10": 6.49, "rev-vdW-DF2": 6.14, "RPBE": 4.67}, {"member": "F", "note": "Its own record lists a doubt.", "r²SCAN+rVV10": 4.94, "rev-vdW-DF2": 5.42, "RPBE": 4.24}, {"member": "Cl", "note": "Its own record lists a doubt.", "r²SCAN+rVV10": 6.02, "rev-vdW-DF2": 6.36, "RPBE": 4.67}, {"member": "Br", "note": "Its own record lists a doubt.", "r²SCAN+rVV10": 6.39, "rev-vdW-DF2": 6.71, "RPBE": 4.95}, {"member": "I", "note": "Its own record lists a doubt.", "r²SCAN+rVV10": 7.03, "rev-vdW-DF2": 7.31, "RPBE": 5.4}], "agreement": {"margin": 0.03, "rev-vdW-DF2 against r²SCAN+rVV10": {"on_each_member's_sign": {"agree": 5, "disagree": 0}, "on_each_pair's_order": {"agree": 8, "disagree": 2}, "mean_difference": 0.214, "mean_absolute_difference_as_percent_of_the_mean_size": 5.7, "mean_absolute_difference_in_changes_between_members_as_percent_of_their_mean_size": 37.0}, "RPBE against r²SCAN+rVV10": {"on_each_member's_sign": {"agree": 5, "disagree": 0}, "on_each_pair's_order": {"agree": 8, "disagree": 1, "too_close_to_tell": 1}, "mean_difference": -1.39, "mean_absolute_difference_as_percent_of_the_mean_size": 22.5, "mean_absolute_difference_in_changes_between_members_as_percent_of_their_mean_size": 54.2}}}]}